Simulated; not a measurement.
{"formula": "BaBiF7", "space_group": "Pa-3", "property": "lattice thermal conductivity", "of": {"temperature_K": 300}, "method": {"name": "the phonons' Boltzmann equation with three-phonon, four-phonon and isotope scattering, and wave-like tunnelling between branches, on forces from r²SCAN", "program": "The DFT code, phono3py 4.13 and FourPhonon 1.3, with our own scripts for the force constants", "known_error": "In our test of r²SCAN near 300 K on 7 crystals with such strongly damped phonons, it was typically a factor of 1.4 from the measured value, and mostly too low."}, "notes": ["The crystal is taken as perfectly ordered, and any mixing of its elements on one kind of site, as in a solid solution, would usually lower the conductivity, and greatly if their masses differ widely.", "The conductivity is a mean over directions, for the perfect lattice as it is at 0 K, whether or not that survives to this temperature.", "The force constants were fitted to the forces in 20 randomly displaced supercells, with Born charges found by perturbation theory with r²SCAN.", "The strongest bonds set the cubic forces' share, which says little of a loosely held atom.", "The carriers' medians are weighted by the heat that each mode carries, and that of the free path needn't be the product of the other two. These medians follow whichever modes still carry the heat, so more scattering can raise them.", "Branches are counted from the lowest at each wavevector.", "The phonons' mesh has 125 wavevectors, and a listed mode's share of the heat is that of all its equivalent wavevectors together. The modes nearest Γ also stand for the longer waves that the mesh misses, so their shares, and those of the lowest frequencies, depend on the mesh.", "Tunnelling between branches is in the conductivity, and is left out of the shares of the heat and of the medians.", "An element's sites are numbered in the order in which the structure lists them.", "Wavevectors q are in the reciprocal axes of the conventional cell.", "The vibrations are calculated without spin–orbit coupling, which can shift them with such heavy atoms.", "The remaining notes are on the crystal's structure and ground state.", "The gap of a halide in r²SCAN is typically 25 to 35% too narrow, by our tests."], "caution": "Some of these results are doubtful; see the notes after them.", "values": {"conductivity_W_per_m_K": 0.76, "isotopically_pure_conductivity_W_per_m_K": 0.76, "conductivity_in_100_nm_grains_W_per_m_K": 0.71, "frequency_below_which_heat_is_carried_in_100_nm_grains_cm-1": {"50%": 32, "90%": 143}, "percent_of_heat_by_the_lowest_three_branches_in_100_nm_grains": 61, "lattice_thermal_diffusivity_mm2_per_s": 0.3, "isochoric_heat_capacity_MJ_per_m3_K": 2.53, "heat_carriers": {"median_free_path_nm": 7.7, "median_speed_km_per_s": 1.6, "median_lifetime_ps": 4.6, "percent_of_heat_capacity_that_carries_half_the_heat": 0.48}, "frequency_below_which_heat_is_carried_cm-1": {"50%": 31, "90%": 129}, "percent_of_heat_by_frequency_cm-1": {"0 to 50": 74, "50 to 100": 14, "100 to 150": 4, "150 to 200": 0, "200 to 250": 3, "250 to 300": 2, "over 300": 4}, "percent_of_heat_by_branch": {"1": 22, "2": 22, "3": 22, "4": 2, "5": 4, "6": 1, "7 to 216": 28}, "modes_that_carry_the_most_heat": [{"branch": 3, "at": "q = (1/5, 0, 0)", "equivalent_wavevectors": 6, "frequency_cm-1": 22, "speed_km_per_s": 3.1, "lifetime_ps": 10, "percent_of_heat": 9.6}, {"branch": 3, "at": "q = (1/5, 1/5, 0)", "equivalent_wavevectors": 12, "frequency_cm-1": 33, "speed_km_per_s": 3.1, "lifetime_ps": 5.2, "percent_of_heat": 8.3}, {"branch": 2, "at": "q = (1/5, 0, 0)", "equivalent_wavevectors": 6, "frequency_cm-1": 15, "speed_km_per_s": 2.2, "lifetime_ps": 15, "percent_of_heat": 6.6}, {"branch": 2, "at": "q = (1/5, 1/5, 0)", "equivalent_wavevectors": 12, "frequency_cm-1": 20, "speed_km_per_s": 2.0, "lifetime_ps": 7.8, "percent_of_heat": 5.3}, {"branch": 1, "at": "q = (1/5, 0, 0)", "equivalent_wavevectors": 6, "frequency_cm-1": 15, "speed_km_per_s": 2.1, "lifetime_ps": 11, "percent_of_heat": 4.7}, {"branch": 1, "at": "q = (1/5, 1/5, 0)", "equivalent_wavevectors": 12, "frequency_cm-1": 14, "speed_km_per_s": 1.5, "lifetime_ps": 10.0, "percent_of_heat": 3.7}, {"branch": 1, "at": "q = (2/5, 0, 1/5)", "equivalent_wavevectors": 12, "frequency_cm-1": 25, "speed_km_per_s": 2.0, "lifetime_ps": 5.3, "percent_of_heat": 2.6}, {"branch": 1, "at": "q = (2/5, 1/5, 1/5)", "equivalent_wavevectors": 24, "frequency_cm-1": 27, "speed_km_per_s": 1.6, "lifetime_ps": 4.0, "percent_of_heat": 2.5}], "heat_capacity_weighted_anharmonic_linewidth_percent_of_frequency": 4.8, "cubic_forces_at_classical_thermal_displacements_percent_of_harmonic": 18, "four_phonon_percent_of_heat_carrying_phonons_scattering": 15, "tunnelling_percent_of_conductivity": 51}, "structure": {"cell": {"a": 10.051}, "sites": [["Ba", "4a", 0, 0, 0], ["Ba", "4b", 0.5, 0.5, 0.5], ["Bi", "8c", 0.2225, 0.2225, 0.2225], ["F", "8c", 0.3396, 0.3396, 0.3396], ["F", "24d", 0.0466, 0.1158, 0.2552], ["F", "24d", 0.097, 0.1268, 0.7729]], "relaxed_in": "r²SCAN", "starting_structure": "a guess, made by putting other elements into another crystal's structure, and relaxing or resizing it with learned potentials"}, "ground_state": {"method": "r²SCAN", "program": "dft", "energy_above_hull_meV_per_atom": 0, "magnetic_order": "none"}, "notes_on_the_results": {"notes": ["The conductivity would be 10% higher without four-phonon scattering, and unchanged in the relaxation-time approximation.", "Our own correction for the longest sound waves, which phono3py's mesh samples poorly, gives 8% of the conductivity.", "The grains' walls are taken to scatter every phonon. The conductivity in grains includes 0.38 W/(m K) of tunnelling, which was calculated again with the walls' scattering added to the modes' widths.", "Tunnelling isn't calculated again for the mean values without four-phonon scattering and with one isotope of each element, but is held at 0.38 W/(m K).", "By the fitted force constants, the lowest optical mode at Γ is 38 cm⁻¹, with 41% of its kinetic energy on Ba (25% on Ba2 and 16% on Ba1), 36% on F (17% on F3 and 16% on F2) and 23% on Bi; and the lowest mode of the waves that double the cell, at X, is 33 cm⁻¹, moving the atoms mostly across the wavevector, with 44% of its kinetic energy on Bi, 34% on F (16% on F3 and 11% on F2) and 22% on Ba (14% on Ba1). Under 40 cm⁻¹ the fit can be off by tens of cm⁻¹, and can hide a weak instability. A mode can be low because its atoms are heavy, so these shares needn't show which atom is held most loosely.", "At 300 K its phonons are strongly damped. Heat then also shifts their frequencies, which is left out, and can change the value by a third or more.", "A separate calculation of its harmonic spectrum, by frozen waves, found no imaginary mode at its own wavevectors."]}, "run_times": {"this_property": ["Drawing of randomly displaced supercells: 6 s on 4 vCPUs (AMD EPYC).", "r²SCAN single point, 24 runs: from 38 s (216 atoms, 2 k-points) to 3.5 min (360 atoms, 2 k-points) on 16 vCPUs (Intel Xeon), summing to 34 min.", "r²SCAN DFPT permittivity and Born charges with their ground state (72 atoms, 3×3×3 k-mesh, further k-points of its own for the field's response): 2.6 min on 16 vCPUs (Intel Xeon).", "phono3py and FourPhonon, phonon Boltzmann transport with three-phonon scattering and randomly sampled four-phonon processes, after a fit of force constants to given forces (72 atoms, 125 three-phonon q-points): 11 min on 32 vCPUs (Intel Xeon).", "Together these used 15 vCPU-hours."]}}